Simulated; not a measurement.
{"formula": "LaAgOTe", "space_group": "P4/nmm", "property": "large polarons", "method": {"name": "r²SCAN, by Fröhlich's model and Feynman's solution of it, from the band masses, the Born charges and the vibrations at Γ", "program": "dft", "known_error": "In our tests on six simple semiconductors and halides, the electrons' coupling lay within 20% of the value that follows from measurements in five (listed by Devreese, arXiv:cond-mat/0004497) and was half of it in CuCl (whose measured phonon we took from memory), and holes, edges of d or f bands and compounds of Pb, Bi or Po weren't tested."}, "notes": ["Spin–orbit coupling is left out. Where an edge is made of the levels of Te, other than s levels, it can change that carrier's mass severalfold, and the other values change with the mass.", "Masses are in electron masses, at the polar phonons' energy from each band edge, and α is the Fröhlich coupling. The model leaves out short-range forces, which can trap a carrier whatever its α.", "Here k is in the reciprocal vectors of the cell that is given.", "The remaining notes are on the crystal's structure and ground state.", "r²SCAN puts Cu's and Ag's filled d levels too high, so such a compound's gap is typically 0.6 to 1.1 eV too narrow, and can close.", "With spin–orbit coupling a gap in r²SCAN is usually too narrow, so it needn't be nearer the real one than the gap without."], "values": {"electron_frohlich_coupling": null, "electron_polaron_binding_meV": null, "electron_polaron_mass_m_e": null, "hole_frohlich_coupling": 1.42, "hole_polaron_binding_meV": 49, "hole_polaron_mass_m_e": 0.69, "mean_longitudinal_polar_phonon_meV": 34}, "structure": {"origin_choice": 2, "cell": {"a": 4.236, "c": 9.983}, "sites": [["Ag", "2a", 0.75, 0.25, 0], ["La", "2c", 0.25, 0.25, 0.3838], ["O", "2b", 0.75, 0.25, 0.5], ["Te", "2c", 0.25, 0.25, 0.802]], "relaxed_in": "r²SCAN", "starting_structure": "a calculated one, made by putting other elements into a structure from the Materials Project or the Crystallography Open Database and relaxing it with the learned potential PET-OMat"}, "ground_state": {"method": "r²SCAN", "program": "dft", "energy_above_hull_meV_per_atom": 0, "magnetic_order": "none"}, "notes_on_the_results": {"notes": ["ε∞ is 7.46 and ε₀ is 19.6, and 1/ε∞ − 1/ε₀, as a mean over directions, is 0.0828. The longitudinal polar modes that screen most lie between 13 and 59 meV. One mean stands for them only roughly.", "Electrons, at a point near k = (0.41, 0.35, 0): the conductivity mass is 1.2, and α uses ⟨√m⟩² = 1.5. Summed over the polar modes, α is 2.12, and with a mean phonon of 33 meV the length √(ħ/2mω) is 8.8 Å. The polaron is bound by 73.0 meV, and its mass is 2.0. With the band's anisotropy, the coupling is taken to add to the polaron's mass as α = 2.47 would in a round band. By direction and band, the masses run from about 0.77 to 5.0 or more, so one mass stands for them only roughly. None of these numbers for the electrons counts as a value, since in r²SCAN another valley at Γ, or a flat stretch of the band, lies within 0.05 eV of their edge, and the model leaves that out.", "Holes, at Γ: the conductivity mass is 0.51, and α uses ⟨√m⟩² = 0.67, over 2 bands. Summed over the polar modes, α is 1.42, and with a mean phonon of 34 meV the length √(ħ/2mω) is 13.0 Å. The polaron is bound by 48.6 meV, and its mass is 0.69. With the band's anisotropy, the coupling is taken to add to the polaron's mass as α = 1.66 would in a round band. By direction and band, the masses run from about 0.18 to 3.2 or more, so one mass stands for them only roughly."]}, "run_times": {"this_property": ["r²SCAN DFPT Γ-point phonons, permittivity and Born charges with their ground state (8 atoms, 100 k-points, further k-points of its own for the field's response): 32 s on 16 vCPUs (AMD EPYC).", "r²SCAN single point with band energies (8 atoms, 64 k-points, bands at 197 k-points): 10 s on 16 vCPUs (AMD EPYC).", "r²SCAN single point with band energies, 5 runs (8 atoms, 64 k-points): from 6 s (bands at 1 k-point) to 13 s (bands at 49 k-points) on 4 vCPUs (AMD EPYC), summing to 40 s.", "Together these used 14 vCPU-minutes."]}}